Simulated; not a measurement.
{"step": "Hf–O + H₂ → Hf–H + H–O", "site": "one of the stack's own Hf–O bonds", "place": "1.5 Å into the amorphous HfO₂ from interface 2, amorphous InGaZnO₄ over amorphous HfO₂", "stack": "amorphous HfO₂ on amorphous InGaZnO₄", "series": ["the step X–Y + H₂ → X–H + H–Y (X and Y are the bond's own atoms), at the bonds of one interface in a stack of amorphous HfO₂ on amorphous InGaZnO₄, at interface 2, amorphous InGaZnO₄ over amorphous HfO₂"], "model": "The clean cell has 260 atoms and is 11.0 × 11.0 Å in the plane. It repeats 14 Å of amorphous InGaZnO₄ and 12 Å of amorphous HfO₂, with no vacuum. The periodic stack has 14 Å of amorphous InGaZnO₄ and 12 Å of amorphous HfO₂, with two abrupt interfaces and no hydrogen. Both glasses were melted and quenched together, with walls to keep their cations from mixing, on the learned potential NEP89, and then annealed on the learned potential PET-MAD, while a restraint kept the layers from polarising along the normal. This one was chosen from 8 that r²SCAN relaxed, by their energies, gaps, built-in fields and odd coordinations. r²SCAN aged it by keeping whichever of 280 local disturbances lowered it, and relaxed its atoms and its period at a fixed area. It is one model of many possible local structures.", "method": "Plane-wave PAW DFT in our DFT code, with waves that fade out about a cutoff of 510 eV and end at 561, the one k-point (¼, ¼, ¼) and 0.01 eV of Gaussian smearing. A model of springs sketched routes for this step, with its possible partners and the sides from which they meet. PET-MAD and another learned potential followed those, and proposed 2 routes. The meta-GGA r²SCAN took a single point at each one's top, and relaxed the ends of each, with all atoms free in a fixed lattice. It ran a climbing-image nudged elastic band of five inner images on 2 of them, and the one with about the lowest top is given, with a preference for the named bonds and for low ends. The screened hybrid HSE06 then relaxed that route's ends and band again. The values in the double range-separated hybrid HISS are single points on HSE06's structures. The values in r²SCAN+rVV10 and the GGA RPBE are single points on r²SCAN's structures. The periodic images of each stage's fitted dipole are removed by this study's own model of layered dielectrics. Every functional's start, top and end were solved with a search for lower electronic states. This is one step at one site of one model, and another mechanism can be lower. The energies have no vibrations, tunnelling or temperature.", "known_errors": "Against 10 measured activation energies of H₂'s reaction with dangling bonds and of the H's loss, with zero-point terms, HSE06 was 0.35 eV off on average (16% of their size). That missed our marks, but beat predicting no change between like cases. The others' mean misses were: HISS 0.36 eV (17%), r²SCAN 0.39 eV (18%). At the Si and Ge of a channel, its barriers counted from H₂ in the gas were on average 0.33 eV too low (21%), and its energies to free an H atom 0.48 eV too high (18%). Some of the measured barriers count from H₂ dissolved in the oxide, which could move that first error by 0.1 eV (6%) either way. Those are all in Si, SiGe, SiC or SiO₂, and no other material's, passivant's or step's energy was checked. In 162 cases drawn at random, a wider search from another seed found a top over 0.1 eV lower in r²SCAN for 11, by up to 1.05 eV (65% of its barrier). In 124 cases, VASP's r²SCAN barrier on the same structures differed by 0.01 eV on average (0.9%).", "notes": ["In HSE06 the program warned that an end may lie above its minimum, which would make the barrier from it too low.", "In r²SCAN the path passes a well of at least 0.31 eV, so it is more than one step, and only one of its tops was climbed.", "The two paths differ in whether Hf152–H261 changes, so some of the functionals' spread may come from that."], "conventions": "The reaction energy is the end's less the start's. Each is this route's own local minimum, with the reactants or the products side by side, and their lowest form can lie well under it. Atoms keep their numbers in the clean stack, but for added ones and the site's own H, which follow those, and z runs across the layers. Each near atom is given in one periodic image, so a bond may cross the cell's edge. An IAO charge is an atom's charge in our DFT code's intrinsic atomic orbitals.", "bonds_in_HSE06": {"broken": ["Zn44–H261", "O67–Hf145", "Hf152–H262", "Hf166–O184", "H261–H262"], "formed": ["Ga10–O107", "O67–H262", "Hf145–H261"]}, "barrier_eV": {"HSE06": 0.71, "HISS": 0.71, "r²SCAN": 0.81, "r²SCAN+rVV10": 0.82, "RPBE": 0.87}, "reverse_barrier_eV": {"HSE06": 0.39, "HISS": 0.34, "r²SCAN": 0.42, "r²SCAN+rVV10": 0.42, "RPBE": 0.51}, "reaction_energy_eV": {"HSE06": 0.32, "HISS": 0.38, "r²SCAN": 0.39, "r²SCAN+rVV10": 0.4, "RPBE": 0.36}, "eV over the neutral site alone and H₂ in the gas": {"start": {"HSE06": 1.52, "HISS": 1.47, "r²SCAN": 1.46, "r²SCAN+rVV10": 1.35, "RPBE": 1.95}, "top": {"HSE06": 2.23, "HISS": 2.19, "r²SCAN": 2.27, "r²SCAN+rVV10": 2.17, "RPBE": 2.82}, "end": {"HSE06": 1.84, "HISS": 1.85, "r²SCAN": 1.86, "r²SCAN+rVV10": 1.74, "RPBE": 2.31}}, "agreement_of_the_functionals": {"spread_of_the_barrier": "0.16 eV, or 23% of HSE06's barrier", "all_give_the_reaction_energy_one_sign": true}, "paths": {"HSE06": {"distance_along_it_angstrom": [0.0, 1.54, 3.67, 5.17, 6.95, 8.62, 10.71], "uncorrected_energy_eV": [0.0, 0.51, 0.32, 0.38, 0.72, 0.41, 0.32], "lengths_angstrom": {"Ga10–O107": [2.33, 2.08, 1.9, 1.9, 1.9, 2.0, 2.02], "Zn44–H261": [1.93, 2.11, 3.23, 3.32, 3.35, 3.76, 3.95], "O67–Hf145": [2.24, 2.51, 2.95, 3.05, 3.42, 3.67, 3.37], "O67–H262": [1.75, 0.97, 0.97, 0.96, 0.96, 0.96, 0.98], "Hf145–H261": [4.29, 3.88, 3.25, 3.13, 2.45, 1.92, 1.82], "Hf152–H262": [2.14, 2.35, 2.57, 2.6, 2.4, 2.61, 2.74], "Hf166–O184": [2.46, 2.55, 2.62, 2.23, 2.27, 2.36, 3.04], "H261–H262": [0.77, 1.51, 2.52, 2.13, 1.55, 1.96, 2.95]}}, "r²SCAN": {"distance_along_it_angstrom": [0.0, 1.6, 3.75, 5.12, 6.99, 8.67, 10.59], "uncorrected_energy_eV": [0.0, 0.65, 0.34, 0.41, 0.82, 0.53, 0.39], "lengths_angstrom": {"Ga10–O107": [2.37, 2.07, 1.91, 1.91, 1.9, 2.01, 2.02], "Zn44–H261": [1.91, 2.14, 3.28, 3.32, 3.35, 3.79, 3.98], "O67–Hf145": [2.22, 2.47, 2.94, 3.03, 3.44, 3.65, 3.37], "O67–H262": [1.74, 0.98, 0.97, 0.96, 0.97, 0.96, 0.98], "Hf145–H261": [4.28, 3.85, 3.24, 3.16, 2.45, 1.9, 1.82], "Hf152–H261": [2.16, 1.99, 2.17, 2.18, 2.28, 1.93, 1.86], "Hf152–H262": [2.15, 2.36, 2.58, 2.61, 2.4, 2.57, 2.75], "Hf166–O184": [2.5, 2.59, 2.66, 2.25, 2.28, 2.43, 3.06], "H261–H262": [0.76, 1.51, 2.55, 2.19, 1.56, 1.91, 2.95]}}}, "hydrogen's_vibrations_in_r²SCAN": {"moving_atoms_with_all_others_held": ["H261", "H262"], "harmonic_modes_per_cm": {"start": [448, 586, 699, 964, 1371, 3955], "top": [505, 860, 1044, 1085, 1416, 3548], "end": [880, 1078, 1116, 1425, 1996, 3179], "H₂ in the gas": [4437]}, "note": "The top's unstable mode needs atoms that are held here, so it isn't among these, and the top's zero-point term keeps a mode too many.", "zero_point_energy_to_add_eV": {"barrier": {"H": 0.027, "D": 0.019}, "top_over_H₂_in_the_gas": {"H": 0.25, "D": 0.18}, "reverse_barrier": {"H": -0.075, "D": -0.053}, "reaction_energy": {"H": 0.102, "D": 0.072}}}, "rates": {"about": "Estimates as (kT/h) exp(−barrier/kT), with any zero-point term above, and with no entropy or tunnelling. They are for atoms that already lie as at that end, so the supply of a reactant isn't in them. A barrier under 0.15 eV has none, nor has a path with no top between its ends, or an end that is held or that lies over a dip. The isotope ratio is from the harmonic partition functions of the modes above. An error of 0.1 eV is a factor of 18 at 125 °C, and of 6 at 400 °C.", "forward at 125 °C": {"log10_per_second": {"HSE06": 3.6, "HISS": 3.6, "r²SCAN": 2.3, "r²SCAN+rVV10": 2.2, "RPBE": 1.6}, "spread_in_decades": 2.0, "rate_over_that_with_D_for_every_moving_H": 0.9}, "forward at 400 °C": {"log10_per_second": {"HSE06": 7.6, "HISS": 7.6, "r²SCAN": 6.9, "r²SCAN+rVV10": 6.8, "RPBE": 6.4}, "spread_in_decades": 1.2, "rate_over_that_with_D_for_every_moving_H": 1.0}, "reverse at 125 °C": {"log10_per_second": {"HSE06": 8.9, "HISS": 9.6, "r²SCAN": 8.6, "r²SCAN+rVV10": 8.6, "RPBE": 7.4}, "spread_in_decades": 2.2, "rate_over_that_with_D_for_every_moving_H": 1.6}, "reverse at 400 °C": {"log10_per_second": {"HSE06": 10.8, "HISS": 11.2, "r²SCAN": 10.6, "r²SCAN+rVV10": 10.6, "RPBE": 9.9}, "spread_in_decades": 1.3, "rate_over_that_with_D_for_every_moving_H": 1.2}}, "electrons_in_HSE06": {"gap of amorphous InGaZnO₄, eV": 2.62, "start": {"iao_charges": {"H261": -0.04, "H262": 0.09, "O67": -0.78, "Hf145": 1.56}}, "top": {"iao_charges": {"H261": -0.25, "H262": 0.33, "O67": -0.75, "Hf145": 1.52}, "localised orbitals over the valence edge of amorphous InGaZnO₄": [{"eV": 0.42, "spin": "both", "filling": 1.0, "largest_shares": {"H261": 0.18, "O107": 0.14, "O98": 0.12, "O110": 0.06}}]}, "end": {"iao_charges": {"H261": -0.18, "H262": 0.33, "O67": -0.77, "Hf145": 1.43}, "localised orbitals over the valence edge of amorphous InGaZnO₄": [{"eV": 0.84, "spin": "both", "filling": 1.0, "largest_shares": {"H261": 0.37, "O204": 0.09, "O107": 0.08, "O67": 0.07}}]}}, "ends_in_HSE06": {"start": [{"atom": "H261", "bonds_angstrom": {"H262": 0.765, "Zn44": 1.928}, "bond_angles_degrees": [98.3]}, {"atom": "H262", "bonds_angstrom": {"H261": 0.765, "Hf152": 2.139}, "bond_angles_degrees": [81.2]}, {"atom": "O67", "bonds_angstrom": {"Hf152": 2.022, "Hf141": 2.068, "Hf145": 2.236}, "bond_angles_degrees": [100.3, 105.6, 136.5]}, {"atom": "Hf145", "bonds_angstrom": {"O184": 2.05, "O204": 2.066, "O219": 2.14, "O224": 2.173, "O225": 2.19, "O258": 2.194, "O67": 2.236}}], "end": [{"atom": "H261", "bonds_angstrom": {"Hf145": 1.823, "Hf152": 1.863}, "bond_angles_degrees": [120.3]}, {"atom": "H262", "bonds_angstrom": {"O67": 0.977}}, {"atom": "O67", "bonds_angstrom": {"H262": 0.977, "Hf152": 2.084, "Hf141": 2.208}, "bond_angles_degrees": [94.7, 122.7, 123.7]}, {"atom": "Hf145", "bonds_angstrom": {"H261": 1.823, "O184": 2.05, "O204": 2.117, "O258": 2.134, "O219": 2.141, "O224": 2.172, "O225": 2.186}}]}, "near_atoms_in_HSE06_angstrom": {"start": {"H262": [0.14, 0.92, 0.65], "O67": [0.62, 0.11, -0.82], "H261": [0.41, 1.33, 1.24], "Zn53": [-1.31, -1.46, 0.53], "Hf152": [2.17, 1.1, 0.01], "O94": [-2.07, -0.26, -0.82], "O184": [0.89, -0.76, -3.09], "Hf141": [-0.8, 0.5, -2.28], "O110": [-0.87, -0.75, 2.29], "Ga13": [0.93, -0.66, 2.87], "Zn44": [-1.17, 1.3, 2.35], "O204": [0.08, -2.51, -0.33], "Hf145": [1.64, -1.77, -1.47], "O231": [0.66, 1.27, 3.14], "O224": [3.13, -0.21, -1.18], "O186": [-2.01, 2.27, 0.77], "O189": [-0.83, 2.55, -1.67], "O192": [1.29, 3.06, 0.0], "O107": [2.28, -0.56, 1.47], "Hf155": [-0.72, 3.82, 0.0], "Hf169": [-3.42, 1.25, -0.45], "O225": [2.62, -2.87, 0.15], "O233": [3.07, 1.8, 1.73], "O230": [-0.31, 3.6, 2.07], "O219": [0.78, -3.39, -2.55], "Hf166": [-0.43, -2.63, -4.01], "In32": [1.67, 3.32, 2.55], "Ga10": [3.57, 0.57, 3.05], "O258": [3.42, -2.79, -2.25]}, "top, those over 0.1 Å from the start": {"H262": [0.0, 0.0, 0.0], "O67": [0.12, 0.88, -0.38], "H261": [1.05, -0.87, 0.74], "Zn53": [-1.41, -1.69, 0.5], "Hf152": [2.12, 1.1, 0.19], "O94": [-2.24, -0.38, -0.81], "O184": [0.34, -0.94, -2.29], "Hf141": [-1.05, 0.6, -2.23], "O110": [-1.1, -0.87, 2.21], "Ga13": [0.77, -0.83, 2.4], "Zn44": [-1.1, 1.28, 2.15], "O204": [0.15, -2.81, -0.12], "Hf145": [1.71, -2.0, -1.33], "O231": [0.75, 1.01, 2.71], "O224": [2.77, -0.13, -1.3], "O186": [-2.1, 2.23, 0.69], "O189": [-0.99, 2.67, -1.77], "O107": [3.07, -0.35, 1.43], "Hf169": [-3.63, 1.22, -0.39], "O225": [2.75, -2.87, 0.29], "O233": [3.03, 2.01, 1.76], "O230": [-0.38, 3.47, 2.12], "Hf166": [-0.48, -2.42, -3.81], "In32": [1.67, 3.5, 2.45]}, "end, those over 0.1 Å from the start": {"H262": [-0.61, 1.45, 0.09], "O67": [0.02, 0.79, -0.24], "H261": [1.35, -0.75, -0.08], "Zn53": [-1.25, -1.41, 0.46], "Hf152": [2.08, 0.96, 0.06], "O94": [-2.21, -0.32, -0.88], "O184": [0.86, -0.34, -2.62], "Hf141": [-0.91, 0.63, -2.24], "Zn44": [-1.1, 1.27, 2.28], "Hf145": [1.75, -1.81, -1.5], "O231": [0.72, 1.24, 2.95], "O186": [-1.94, 2.22, 0.71], "O189": [-0.93, 2.72, -1.71], "O192": [1.26, 3.11, 0.1], "O107": [2.48, -0.56, 1.67], "Hf155": [-0.76, 3.94, 0.03], "O233": [3.12, 1.77, 1.63], "O219": [0.72, -3.3, -2.66], "Hf166": [-0.56, -2.61, -4.06], "In32": [1.66, 3.29, 2.42]}}, "other_routes_in_r²SCAN": ["Its top lies 0.05 eV under the given one's, and in it H261–H262 doesn't change as named and O67–H262 doesn't change as named."], "run_times": ["r²SCAN relaxation in our DFT code (260 atoms): 120 s on 16 vCPUs (AMD EPYC).", "r²SCAN single point with a search for lower states in our DFT code, 4 runs (260 to 262 atoms): 162 to 288 s each on 32 vCPUs (AMD EPYC, Intel Xeon).", "sketches of the reaction's routes from a model of springs: 6 s on 2 vCPUs (AMD EPYC).", "searches for saddles and their ends with a learned potential, and not DFT (262 atoms): 51 s on one shared H100.", "r²SCAN single point in our DFT code, 2 runs (262 atoms): 123 to 148 s each on 16 vCPUs (Intel Xeon).", "r²SCAN relaxation of a reaction's end in our DFT code, 4 runs (262 atoms): 159 to 523 s each on 16 vCPUs (AMD EPYC, Intel Xeon).", "search of the reaction's routes with the learned potential PET-MAD (262 atoms): 612 s on 16 vCPUs (AMD EPYC).", "r²SCAN elastic band in our DFT code, 2 runs (262 atoms): 1,043 to 1,520 s each on 32 vCPUs (AMD EPYC, Intel Xeon).", "HSE06 relaxation in our DFT code (260 atoms): 395 s on 32 vCPUs (AMD EPYC).", "HSE06 single point with a search for lower states in our DFT code (260 atoms): 70 s on one H100.", "HSE06 relaxation of a reaction's end in our DFT code, 2 runs (262 atoms): 23 to 25 s each on one H200.", "HSE06 elastic band in our DFT code (262 atoms): 223 s on one H200.", "HSE06 single point with a search for lower states in our DFT code, 3 runs (262 atoms): 59 to 62 s each on one H200.", "HISS single point with a search for lower states in our DFT code, 4 runs (260 to 262 atoms): 79 to 98 s each on one H200.", "RPBE single point with a search for lower states in our DFT code, 4 runs (260 to 262 atoms): 96 to 169 s each on 32 vCPUs (AMD EPYC, Intel Xeon).", "r²SCAN+rVV10 single point with a search for lower states in our DFT code, 4 runs (260 to 262 atoms): 98 to 163 s each on 32 vCPUs (AMD EPYC, Intel Xeon).", "r²SCAN displacements of hydrogen in our DFT code, 3 runs (262 atoms): 455 to 943 s each on 16 vCPUs (AMD EPYC, Intel Xeon)."]}